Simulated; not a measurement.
{"series": "CCHCCHCHCC*, on the clean faces of conductors", "what_changes": "the face", "about": "These values are gathered from the members' own records, and the series may have further members that aren't given here. A pair of members is compared in the methods that have both. The methods disagree on it if two put it in opposite orders, each by more than any stated margin, and it's otherwise too close to tell if one is within that margin. Signs are counted likewise. A percentage is null where the mean size is within the margin. Agreement between methods doesn't show that they're right.", "quantities": [{"quantity": "the energy of 7 CH4(g) → CCHCCHCHCC* + 12.5 H2(g), in eV", "methods_and_checks": ["Plane-wave PAW DFT. rev-vdW-DF2 made the structures and vibrations, from starts that learned potentials proposed, and r²SCAN+rVV10, optB88-vdW and RPBE are single points on those structures. optB88-vdW is close kin to rev-vdW-DF2, so their agreement shows little, and RPBE has no dispersion, so it binds large fragments too weakly. A star marks what is adsorbed. Each fragment is alone in its cell on a clean face, where a film that grows is crowded and rough. Energies are electronic, with no zero-point energy unless they say so. Against 9 binding energies of H, O and small molecules on Ru, Rh and Ir, derived from measurements, the mean absolute error was 0.33 eV (29% of the mean size) in rev-vdW-DF2, 0.49 (43%) in r²SCAN+rVV10, 0.33 (29%) in optB88-vdW and 0.29 (25%) in RPBE. In rev-vdW-DF2, all of them were too strong. RPBE's error is mostly that of NH₃ and two alkanes, which it binds too weakly or not at all. In rev-vdW-DF2, 7 differences between them of over 0.2 eV (0.61 on average) were 25% off, and 100% had the right sign. So rev-vdW-DF2 missed our pass mark (0.2 eV and 25%, with differences under 50% off and 85% right in sign). Trends between faces are barely tested. No measured case had a halogen, a precursor or a large ligand, or was on Mo or a compound."], "members": [{"member": "Ru(0001)", "rev-vdW-DF2": 7.06, "r²SCAN+rVV10": 7.85, "optB88-vdW": 7.32, "RPBE": 9.55}, {"member": "Ru(10-11)", "rev-vdW-DF2": 6.08, "r²SCAN+rVV10": 6.84, "optB88-vdW": 6.37, "RPBE": 8.58}], "agreement": {"margin": 0.05, "all methods but RPBE": {"on_each_member's_sign": {"agree": 2, "disagree": 0}, "on_each_pair's_order": {"agree": 1, "disagree": 0}}, "all methods": {"on_each_member's_sign": {"agree": 2, "disagree": 0}, "on_each_pair's_order": {"agree": 1, "disagree": 0}}, "r²SCAN+rVV10 against rev-vdW-DF2": {"on_each_member's_sign": {"agree": 2, "disagree": 0}, "on_each_pair's_order": {"agree": 1, "disagree": 0}, "mean_difference": 0.775, "mean_absolute_difference_as_percent_of_the_mean_size": 11.8, "mean_absolute_difference_in_changes_between_members_as_percent_of_their_mean_size": 3.1}, "optB88-vdW against rev-vdW-DF2": {"on_each_member's_sign": {"agree": 2, "disagree": 0}, "on_each_pair's_order": {"agree": 1, "disagree": 0}, "mean_difference": 0.275, "mean_absolute_difference_as_percent_of_the_mean_size": 4.2, "mean_absolute_difference_in_changes_between_members_as_percent_of_their_mean_size": 3.1}, "RPBE against rev-vdW-DF2": {"on_each_member's_sign": {"agree": 2, "disagree": 0}, "on_each_pair's_order": {"agree": 1, "disagree": 0}, "mean_difference": 2.5, "mean_absolute_difference_as_percent_of_the_mean_size": 38.0, "mean_absolute_difference_in_changes_between_members_as_percent_of_their_mean_size": 1.0}}}]}